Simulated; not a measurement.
{"formula": "BaHfS3", "space_group": "R-3", "property": "effective masses", "method": {"name": "r²SCAN+rVV10 without spin–orbit coupling or phonons, as the bare bands' conductivity masses, averaged over each edge's carriers at 300 K", "program": "The DFT code and BoltzTraP2 26.3.1", "known_error": "In our tests against HSE06 with spin–orbit coupling, r²SCAN's mean masses were 8% off for the electrons of 12 semiconductors and 13% off for the holes of nine, which were mostly too light."}, "notes": ["A carrier's mass is the harmonic mean over directions.", "The distance to the next band is the least at one k-point, among the states within 0.1 eV of the edge.", "Coordinates of k are in the reciprocal axes of the conventional cell.", "The remaining notes are on the crystal's structure and ground state.", "The gap in r²SCAN+rVV10 is typically 20 to 30% too narrow, by our tests."], "caution": "The crystal's structure or ground state is in some doubt; see the notes after the results.", "values": {"electron_mass_mₑ": 1.1, "electron_masses_by_direction_mₑ": {"in the ab plane": 1.9, "along c": 0.62}, "electron_density_of_states_mass_mₑ": 3.3, "effective_density_of_conduction_states_at_300_K_per_cm3": 1.5e+20, "conduction_bottom_at": "near k = (0.19, 0.04, 0.05)", "distance_to_the_next_conduction_band_eV": 0.39, "hole_mass_mₑ": 1.4, "hole_masses_by_direction_mₑ": {"in the ab plane": 1.8, "along c": 0.93}, "hole_density_of_states_mass_mₑ": 3.7, "effective_density_of_valence_states_at_300_K_per_cm3": 1.8e+20, "valence_top_at": "Γ", "distance_to_the_next_valence_band_eV": 0.03}, "structure": {"cell": {"a": 6.825, "c": 19.613}, "sites": [["Ba", "6c", 0, 0, 0.1261], ["Hf", "6c", 0, 0, 0.3369], ["S", "18f", 0.0057, 0.4322, 0.9215]], "relaxed_in": "r²SCAN+rVV10", "starting_structure": "a calculated one from the Alexandria database"}, "ground_state": {"method": "r²SCAN+rVV10", "program": "dft", "energy_above_hull_meV_per_atom": 88, "magnetic_order": "none"}, "notes_on_the_results": {"notes": ["The remaining notes are on the crystal's structure and ground state.", "The crystal lies 88 meV per atom above another structure of this formula, one from the Materials Project in space group Pnma."]}, "run_times": {"this_property": ["r²SCAN+rVV10 single point with band energies, 3 runs (10 atoms, 50 k-points): from 11 s (bands at 6 k-points) to 24 s (bands at 40 k-points) on 4 vCPUs (Intel Xeon), summing to 47 s.", "r²SCAN+rVV10 single point with band energies, 4 runs (10 atoms, 50 k-points): from 15 s (bands at 251 k-points) to 35 s (bands at 320 k-points) on 16 vCPUs (Intel Xeon), summing to 88 s.", "BoltzTraP2, band interpolation and Boltzmann transport (10 atoms, 8 bands, 540 irreducible k-points): 29 s on 4 vCPUs (AMD EPYC).", "Together these used 29 vCPU-minutes."]}}